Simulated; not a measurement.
{"formula": "Sr2GeN2", "space_group": "P4_2/mbc", "property": "orbital make-up of the electronic states", "method": {"name": "r²SCAN, with Löwdin's projections of the states", "program": "our DFT code", "known_error": "In our tests on 61 crystals, our DFT code and VASP agreed within 0.05 eV on a centre and 1 point on a share nine times in ten, but another choice of orbitals often changes a share by 10 to 60% of itself, and typically moves a centre by 0.1 eV, or by 0.3 for an early metal's d and 0.7 for a metal's p."}, "notes": ["Our DFT code projects the states on free atoms' orbitals, made orthogonal by Löwdin's method, and our own script averages over energy, so counts and shares are approximate.", "A shell's centre is the mean energy of the middle 80% of its filled states, over all its element's atoms, and its marks are the means around their 10% and 90% points. Its count includes its share of the bonds, so a formally empty shell has one too.", "What a shell has below the lowest energy that is counted, as in the 2s bands of N, O and F, is left out, so its count can be short.", "Energies are from the Fermi level, and states are counted down to −12 eV, or −17 for Ge 4s. A shell may have gaps between its marks, so its centre is a mean and needn't be a level. Weight in a distant band can pull a mark far out, and the centre too.", "Densities of states are of both spins, and are converged to about 5%, except beside narrow peaks and in dips. Those at the Fermi level are averaged over about 0.1 eV, so beside a steep edge they take in its tail.", "The rest of the states lies in shells that aren't named, such as most elements' outer s, or in no orbital, as between the atoms. Most metals' empty p shells aren't projected on, so their neighbours' counts and shares take in part of that weight.", "The empty d shell of Sr is projected on for the shares, and not for the counts.", "The d shell of Sr is wide enough to take in part of the neighbours' states, so its weight at the Fermi level can be too high."], "caution": "The crystal's structure or ground state is in some doubt; see the notes after the results.", "values": {"filled_shells": {"Ge 4s": {"electrons_per_atom": 1.3, "centre_eV": -8.45, "lower_mark_eV": -14.6, "upper_mark_eV": -3.0}, "Ge 4p": {"electrons_per_atom": 2.0, "centre_eV": -3.44, "lower_mark_eV": -5.7, "upper_mark_eV": -1.3}, "N 2p": {"electrons_per_atom": 4.5, "centre_eV": -2.58, "lower_mark_eV": -4.7, "upper_mark_eV": -1.3}}, "states_at_the_fermi_level_per_eV_per_atom": 0.031, "mean_states_per_eV_per_atom_in_ranges_from_the_fermi_level": {"−1.5 to 0 eV": 0.25, "−0.3 to 0 eV": 0.053, "0 to 0.3 eV": 0.068, "0 to 1.5 eV": 0.081}, "shares_at_the_fermi_level_percent": {"N 2p": 44, "Ge 4p": 25, "Sr 4d": 19, "Ge 4s": 6, "the rest": 5}, "states_at_the_fermi_level_per_eV_per_atom_of_its_element": {"Sr 4d": 0.015, "Ge 4s": 0.01, "Ge 4p": 0.04, "N 2p": 0.034}}, "structure": {"cell": {"a": 11.768, "c": 5.387}, "sites": [["Sr", "8h", 0.0222, 0.3483, 0], ["Sr", "8h", 0.133, 0.919, 0], ["Ge", "8h", 0.2441, 0.6508, 0], ["N", "8h", 0.0989, 0.1337, 0], ["N", "8h", 0.1656, 0.5119, 0]], "relaxed_in": "r²SCAN", "starting_structure": "a measured one from the Crystallography Open Database"}, "ground_state": {"method": "r²SCAN", "program": "our DFT code", "energy_above_hull_meV_per_atom": 0, "magnetic_order": "none"}, "notes_on_the_results": {"notes": ["Within 1.5 eV of the Fermi level the density of states, per eV and atom and averaged over about 0.1 eV, is highest (0.70) at the lower end of that range. Within 1.5 eV of the Fermi level it is lowest (0.024) at −0.05 eV.", "The remaining notes are on the crystal's structure and ground state.", "The ground state's bands, in r²SCAN, touch or overlap only slightly, and that functional can close a real gap."]}, "run_times": {"this_property": ["Our DFT code, r²SCAN single point with density of states, 2 runs (40 atoms, 63 k-points, 432-point k-mesh for the density of states): 2.1 to 2.3 min each on 16 vCPUs (AMD EPYC).", "Of these, the runs added for the analysis of the shells (methods run: r²SCAN) used 33 vCPU-minutes.", "Of these, the runs added for the analysis of the Fermi level (methods run: r²SCAN) used 37 vCPU-minutes.", "A calculation may also rest on runs that weren't added for it."]}}